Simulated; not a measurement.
{"formula": "LiUF5", "space_group": "I4_1/a", "property": "magnetic ground state among collinear orders", "method": {"name": "r²SCAN+U (U = 1 eV on uranium)", "program": "dft", "known_error": "On oxides and halides of Ce and uranium we have tested it on only two measured magnets, which are too few to give its error."}, "notes": ["The moments are spins alone, and a site's is that within a sphere whose radius is about 0.4 of its atom's shortest bond.", "The values with spin–orbit coupling rest on a further run, with no atom moved and the spins started along c. All the others leave it out. A small change in an actinide's spin doesn't show that the coupling matters little.", "The moments on uranium are the spins alone, without the orbital moment, which opposes the spin and is usually as large or larger. The real moments on uranium, and their order, may be quite different, or they may vanish.", "In our tests on UO₂, CeO₂ and CeF₃, the gap in r²SCAN+U was about 1 to 3 eV too narrow (against the measured gaps in Chen and Kaltsoyannis, J. Phys. Chem. C 126, 11426, 2022; Lukens et al., Chemical Science, 2023; and Itoh et al., Journal of Luminescence, 2009)."], "caution": "Some of these results are doubtful; see the notes after them.", "structure": {"origin_choice": 2, "cell": {"a": 14.866, "c": 6.511}, "sites": [["Li", "16f", 0.0634, 0.1687, 0.2732], ["U", "16f", 0.0608, 0.0562, 0.7492], ["F", "16f", 0.0364, 0.0527, 0.3731], ["F", "16f", 0.0495, 0.1705, 0.9806], ["F", "16f", 0.066, 0.3568, 0.6742], ["F", "16f", 0.0721, 0.4559, 0.9961], ["F", "16f", 0.1565, 0.4541, 0.3854]], "relaxed_in": "r²SCAN+U (U = 1 eV on uranium)", "starting_structure": "a measured one from the Crystallography Open Database"}, "values": {"magnetic_order": "ferromagnetic", "kind_of_order_is_decided_in_this_method": false, "net_moment_μB_per_formula_unit": 2.0, "magnetisation_T": 0.26, "site_moments_μB": {"U": 1.69}, "with_spin_orbit": {"sizes_of_spin_moments_μB": {"U": 1.6}, "net_spin_moment_μB_per_formula_unit": 1.9}, "without_it_on_the_same_k_points": {"sizes_of_spin_moments_μB": {"U": 1.69}, "net_spin_moment_μB_per_formula_unit": 2.0}, "list_of_orders": [{"order": "parallel spins", "energy_meV_per_magnetic_atom": 0}, {"order": "spins opposed in none of the U–U pairs at 4.07 Å, all at 4.09 Å, 1/4 at 4.46 Å, 1/4 at 4.57 Å and 1/4 at 6.04 Å", "energy_meV_per_magnetic_atom": 0.1}, {"order": "spins opposed in 1/4 of the U–U pairs at 4.07 Å, 1/4 at 4.09 Å, 1/4 at 4.46 Å, 1/4 at 4.57 Å and 1/4 at 6.04 Å", "energy_meV_per_magnetic_atom": 0.2}, {"order": "spins opposed in none of the U–U pairs at 4.07 Å, none at 4.09 Å, half at 4.46 Å, half at 4.57 Å and half at 6.04 Å", "energy_meV_per_magnetic_atom": 0.3}, {"order": "spins opposed in none of the U–U pairs at 4.07 Å, none at 4.09 Å, all at 4.46 Å, all at 4.57 Å and none at 6.04 Å", "energy_meV_per_magnetic_atom": 0.6}]}, "ground_state": {"method": "r²SCAN+U", "program": "dft", "energy_above_hull_meV_per_atom": 0}, "notes_on_the_results": {"notes": ["By their coarse meshes of k-points, the list's energies can be several meV off.", "The lowest orders that were compared lie within 1 meV per magnetic atom of each other, so in this method the crystal would order only below about 10 K, if at all, unless other pairs of spins couple more strongly.", "The magnetic order is undecided, since the lowest states are too close to rank with confidence. One of them has a net moment of 1.5 μB per formula unit, and the values are for another. The pairs that F bridges at over 140° are U–F–U at 4.46 Å (153°) and 4.57 Å (158°).", "This is the lowest state found from 27 collinear starts. The list's distances and energies, per U, are from rougher runs with fewer k-points, on the structure relaxed from parallel spins. In the rougher runs, an opposed order at +0.4 meV per U has a gap in r²SCAN+U that is 0.17 eV wider than parallel spins'. The list leaves out further states, from +0.3 up.", "The electrons with a U may settle in several states, and this is the lowest that a search found in this cell."]}}